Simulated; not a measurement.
{"formula": "TaNb2O7F", "space_group": "Cmmm", "property": "Bader charges", "method": {"name": "r²SCAN, with Bader's analysis of the density", "program": "our DFT code", "known_error": "In our tests on over 100 crystals, our DFT code's and VASP's mean charges of an element differed by 0.01 e in the median, and by about 0.3 e at most, in perchlorates, where our DFT code's match a calculation with all the electrons."}, "notes": ["Sites are numbered by element in the order of the structure's list, and are given only where an element's atoms differ by 0.05 e or more.", "A Bader charge is not an oxidation state: in a salt it's usually smaller, and in an alloy it also counts how the atoms share the space.", "Our own script averages the atoms' charges, and gives any maximum of the density on a bond between two like atoms of a non-metal or metalloid to those atoms.", "The values leave out spin–orbit coupling.", "The remaining notes are on the crystal's structure and ground state.", "The gap in r²SCAN is typically 20 to 30% too narrow, by our tests."], "structure": {"cell": {"a": 6.454, "b": 10.718, "c": 3.841}, "sites": [["Ta", "2a", 0, 0, 0], ["Nb", "4i", 0, 0.3018, 0], ["O", "2d", 0, 0, 0.5], ["O", "4j", 0, 0.315, 0.5], ["O", "8p", 0.1911, 0.1461, 0], ["F", "2b", 0.5, 0, 0]], "relaxed_in": "r²SCAN", "starting_structure": "a calculated one, made by putting other elements into a structure from the Materials Project or the Crystallography Open Database and relaxing it with the learned potential PET-OMat"}, "values": {"mean_charges_e": {"Ta": 3.11, "Nb": 2.95, "O": -1.18, "F": -0.74}, "charges_of_unlike_sites_e": {"O1": -1.2, "O2": -1.11, "O3": -1.21}, "mean_basin_volumes_Å3": {"Ta": 9.0, "Nb": 8.7, "O": 13.4, "F": 12.9}}, "ground_state": {"method": "r²SCAN", "program": "our DFT code", "energy_above_hull_meV_per_atom": 9, "magnetic_order": "none"}, "run_times": {"this_property": ["Our DFT code, r²SCAN single point with Bader charges (11 atoms, 288 k-points): 15 s on 4 vCPUs (AMD EPYC)."]}}